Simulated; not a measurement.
{"film": "Mo", "face": "Mo(321)", "precursor": "Mo(CH2CHCH2)Cp(CO)2", "co_reactants": ["H2O"], "abbreviations": {"CpH": "cyclopentadiene, C5H6", "Cp": "cyclopentadienyl, C5H5"}, "about": "A calculated cycle of thermal atomic layer deposition (ALD), in growth on one face of the film itself, so it says nothing of nucleation on another material. Its values are calculated, and use a measurement only where they say so. The precursor and the process may never have been tried, and volatility wasn't calculated. * marks an adsorbed species, (g) a gas and (s) a solid. Formulas show which atoms are joined, and no multiple bonds.", "caveat": "In rev-vdW-DF2's tests of this slab with Cl, CO and an adatom, a finer k-mesh than the energies' moved an energy of adsorption by up to 0.02 eV (0.9%), a wider cell (where the site was the same) by 0.010 eV (0.5%), and more held layers by 0.007 eV (0.4%), where the percentages are of those energies' mean size.", "series": ["Thermal ALD on Mo(321) with H2O, in which the metal's precursor changes", "Thermal ALD on Mo(321) from Mo(CH2CHCH2)Cp(CO)2, in which the co-reactant changes", "Thermal ALD from Mo(CH2CHCH2)Cp(CO)2 and H2O, in which the film or its face changes"], "conditions": "Mo(CH2CHCH2)Cp(CO)2 at 10 Pa for 2 s, then H2O at 100 Pa for 10 s, each followed by 5 s in vacuum.", "method": {"slab": "The slab was cut from the crystal at rev-vdW-DF2's lattice (a = 3.149 Å), and is 8.2 Å thick, with its lowest 45% of atoms held. It has narrow (110) terraces, between close-packed steps.", "dft": "Plane-wave PAW DFT in our DFT code. Each adsorbed fragment and each step was calculated alone on a slab about 11 to 14 Å wide. Learned potentials proposed poses and paths, and rev-vdW-DF2 gave the structures and the adsorbates' harmonic vibrations. r²SCAN+rVV10, optB88-vdW and RPBE are single points on those. optB88-vdW is close kin to rev-vdW-DF2, so their agreement shows little. RPBE has no dispersion, and can leave a molecule unbound on those structures, which acts as a false barrier to its landing, so its kinetics means little for bulky precursors.", "network": "The steps were listed by rule: the loss of each ligand, the scissions of small fragments, chosen transfers of H and of ligands, and the ways to volatile products. A step outside that list may be faster. A metal complex or silane that any of our cycles doses is taken only in the pose in which it lands, even where a step makes it on the face. Some have a form that is lower by 0.2 to about 2 eV, so such a step can be far too slow. A larger ligand breaks down only by the one or two routes that a rough search with the learned potential PET-MAD found easiest, and takes H in one order. That choice matters: for one Ru precursor, adding other cycles' carbon fragments cut the growth 7 to 600 times, and the precursor's own deposition thousands of times.", "rates": "Harmonic transition-state theory, on the adsorbates' own modes less a saddle's lowest, with those under 50 cm⁻¹ raised to that, and ideal gases with their full entropy. There's no tunnelling, and equivalent paths count once. Diffusion and a molecule's landing in its adsorbed state are assumed to have no barrier. An atom joins or leaves a solid, with no barrier, as a bare adatom. On a flat face a lone one usually lies well above the solid, so the last ligand may leave more easily at a real step or island. A metal atom can also do so with one of the face's O, as at a kink, and in a further run with one halogen. Either can give etching, which may or may not be real. Where DFT's layers of a compound film's own elements, or of Al or Zn, gather into islands, atoms also pass straight between those and the solids, which can speed etching as well as growth, though a step's values are a lone adatom's. Other atoms first have to leave theirs.", "simulation": "Our own mean-field rate equations, with 15 sites a nm² and nothing fitted to measurements, ran from the clean face for up to 100 cycles. Residues can go on building up for thousands, so even a growth that isn't marked as still changing may later fall, or stop. By-products never return, one with a metal, Si or B but no C or H leaves no faster than its vapour pressure in that functional allows (where it isn't also a reactant, and the calculated solids and 100 Pa of O2 can make it up; RPBE's is often many powers of ten above the others', and can give false etching), and the face keeps its structure. In a cycle, residues stay on top and block the face, and a solid that their chemical potentials favour is only noted. The precursor was also run by itself, on the steps that all its cycles on this face share, and once more with its metal's carbides, nitrides, oxides and phosphides free to grow and one atomic layer of the film within reach. Any carbon of its own can also become graphite, with no barrier, in a third such run, and in no other. In those three its own O, and its N except on a nitride, are crowded as its other fragments are. No other solid has a surface of its own, so the model can miss the growth of an oxide that ends a real window. The cycles ended sooner only where they repeated exactly, or were very slow to integrate. Any others are marked as still changing if their deposit varied by over 5% plus 0.005 atoms a nm² in the last 30, unless they swing. A swing's mean can depend on the time steps. Bare foreign adatoms that are under 1e-20 a site name no solid, unless the face also holds islands of them, or bare carbon chains.", "crowding": "A fragment's binding weakens as in DFT's layers of it, or of one with the same two or more atoms other than H, and steeply beyond the densest, which a small cell can make too sharp for a large ligand. Any other, and NH3, is raised by the layer's spreading pressure times its van der Waals footprint, and if it's volatile by at most its binding. Any attraction in DFT's layers is left out, unless single atoms gather into islands. A gas with a calculated vapour pressure counts as volatile above 1e-4 Pa, a sharp switch that can itself start or stop the growth. Only this cycle's own layers lend their curves, so another cycle on this face may crowd the same fragment differently. A molecule that may lie on top of the layer takes almost no room, so one that evaporates slowly can pile up past a layer. A metal complex's saddle is raised as its reactants are, and any other by the mean of its two sides. There are no hydrogen bonds between unlike species, so NH3 and H2O are hindered too much. In 5678 of our rev-vdW-DF2 calculations of a fragment or a saddle in a layer of another, made after this rule was chosen, the mean rise was 0.52 eV, and 0.80 eV by this rule, whose mean error was 0.50 eV (77% of the rises' mean size). 40% of those layers were of O, CO, Cl or F, and 75% on pure metals. A full layer can jam, since a step's products need their whole size in it, which can give a false lack of growth. Growth can be very sensitive to those sizes: making one residue 7% smaller cut one cycle's a hundredfold, and giving fragments that differ only in H their own sizes, in place of one, moved some onsets by over 200 K, in several functionals alike. The model also assumes that H crowds only H, that bare metal atoms crowd only each other, that a co-reactant's own O, N, halogen, Si, B, Al or Zn species crowd only each other (but for O beside a halide or oxide precursor), and that all the rest crowd each other. In DFT's layers those groups do crowd each other. The assumption stands in for a real layer's defects and for reactions on top of it, so the groups' amounts can add up to more than a real face holds. One further run has a single group. Where a layer was calculated in two cells, and its lone fragment binds more strongly in the wider one than in the narrower, that gain is left out, as is any smaller repulsion."}, "checks_against_measurements": ["This model missed our pass mark against published processes (70% of each outcome right, and temperatures within 50 K, better than guessing their median and 75% in order). So did an earlier version, whose cases guided its changes. It ran at its own doses, on flat faces, and is fitted to no case, but wasn't built blind to any. Growth counted, self-limited or not, at any temperature that the paper tried, unless one foreign solid stayed favoured. The figures are rev-vdW-DF2's. Its new cases are too few for a pass. Of 6 processes that grew the metal, it grew it in 3, but all of those are just old cases with one more dose. In 6 that grew an oxide or a nitride, it grew no metal, but nothing else either. For 7 precursors, its temperatures of decomposition were a mean 219 K from the published ones (42% of the absolute temperature; +162 K with its sign), or 120 K (23%; +40 K) if their carbon can become graphite, against 85 K for guessing their median. Many of the published ones are only upper bounds, and one is disputed. On the old cases, which are no test of the changes, it grew the metal in 19 of the 24 that did (RPBE in 4, and rev-vdW-DF2 in 2 if every adsorbate crowds every other), and wrongly in 3 of the 11 that didn't. It was off by 78 K (16%; +58 K) in 18 lowest reported temperatures of growth, against 47 K for guessing, and by 267 K (50%; +255 K) in 8 of decomposition, or 126 K (24%; +37 K) with graphite, against 86 K. Temperatures outside 50 to 650 °C count as those ends, and without graphite 9 of the 15 precursors didn't decompose below 650 °C. Most of the processes that grew the metal burn the ligands of Ru, Rh or Ir, and none confirms the model's growth from a chloride, or of a silicide or an aluminide.", "Against the tabulated enthalpies of 26 whole reactions of 12 precursors (halides, carbonyls and RuO₄), for each molecule of precursor, the mean absolute error was 1.57 eV (47% of the mean size) in rev-vdW-DF2, 1.59 (47%) in r²SCAN+rVV10, 1.94 (57%) in optB88-vdW and 1.76 (52%) in RPBE. Every one was too far uphill in every method, so the methods' spread doesn't show this error. VASP repeated three of them in all but RPBE, and was a further 0.05 to 0.36 eV uphill (2% to 13% of the error). In rev-vdW-DF2, 93 differences between them of over 0.3 eV (5.1 on average) were 15% off, and 95% had the right sign. So rev-vdW-DF2 missed our pass mark (0.5 eV and 15%). For 3 that burn two precursors' ligands, the mean absolute error was 5.53 eV (8.9% of the mean size) in rev-vdW-DF2, 4.46 (7.1%) in r²SCAN+rVV10, 5.67 (9.1%) in optB88-vdW and 4.88 (7.8%) in RPBE. So rev-vdW-DF2 missed our pass mark (the same).", "Against 15 barriers of small molecules on Ru, Rh, Ir and NiAl, derived from measurements (three are those of functionals that match molecular beams, one of them RPBE), the mean absolute error was 0.41 eV (46% of the mean size) in rev-vdW-DF2, 0.50 (55%) in r²SCAN+rVV10, 0.35 (39%) in optB88-vdW and 0.16 (18%) in RPBE. On average rev-vdW-DF2 put the 7 from the gas 0.56 eV (77%) too low, the 5 splittings on the surface 0.29 eV (31%) too low and the 3 recombinations 0.28 eV (22%) too high. In rev-vdW-DF2, 29 differences between them of over 0.2 eV (0.87 on average) were 58% off, and 86% had the right sign. So rev-vdW-DF2 missed our pass mark (0.2 eV and 25%, with differences under 50% off and 85% right in sign). RPBE met it. Trends between faces are barely tested. No measured case had a halogen, a precursor or a large ligand, or was on Mo or a silicide.", "Against 9 binding energies of H, O and small molecules on Ru, Rh and Ir, derived from measurements, the mean absolute error was 0.33 eV (29% of the mean size) in rev-vdW-DF2, 0.49 (43%) in r²SCAN+rVV10, 0.33 (29%) in optB88-vdW and 0.29 (25%) in RPBE. In rev-vdW-DF2, all of them were too strong. RPBE's error is mostly that of NH₃ and two alkanes, which it binds too weakly or not at all. In rev-vdW-DF2, 7 differences between them of over 0.2 eV (0.61 on average) were 25% off, and 100% had the right sign. So rev-vdW-DF2 missed our pass mark (0.2 eV and 25%, with differences under 50% off and 85% right in sign). Trends between faces are barely tested. No measured case had a halogen, a precursor or a large ligand, or was on Mo or a compound."], "this_network": {"fragments": 68, "steps": {"with a saddle": 104, "with no saddle on their lowest proposed path": 2, "with an estimated top": 1}, "layers": 13}, "how_steps_are_given": "Each functional's list is the reaction energy and the barrier (electronic, in eV), and log10 of the rate constant per second at 200, 300 and 400 °C. All are for the bare face, and count from reactants that lie apart, so crowding changes them. A rate is the constant times each reactant's coverage, and a landing's is for one site at its dose's pressure. The bonds and the prefactor are rev-vdW-DF2's, and the prefactor goes with the electronic barrier at 300 °C. The lists of fastest steps rank only scissions, chosen transfers and desorption, and not additions or most other reverse steps, which may be faster.", "cycle": {"simulation": "rev-vdW-DF2's at 375 °C", "outcome": "self-limited growth", "its last cycle's balance for each Mo atom, to two figures, without traces but with side reactions, which an endless supply of gas can make huge": "Mo(CH2CHCH2)Cp(CO)2(g) + 13 H2O(g) → Mo(s) + 0.31 CH2CCH2(g) + 5.7 CO2(g) + 3.3 CO(g) + 17 H2(g)", "route": "One closed route along that cycle's net flows, for one unit of Mo. Others run beside it, so its net reaction needn't be the balance.", "net": {"reaction": "Mo(CH2CHCH2)Cp(CO)2(g) + 18 H2O(g) → Mo(s) + 10 CO2(g) + 23 H2(g)", "electronic energy, and free energy at 200, 300 and 400 °C with each gas at 1 bar, in eV": {"rev-vdW-DF2": [7.34, -3.67, -5.13, -6.64], "r²SCAN+rVV10": [9.14, -1.86, -3.32, -4.84], "optB88-vdW": [6.5, -4.5, -5.96, -7.48], "RPBE": [6.47, -4.53, -5.99, -7.51]}, "agreement": "The functionals agree on the sign at 300 °C, where they differ by up to 2.67 eV, or 52% of its mean size.", "by_other_methods": {"about": "Enthalpy at 298 K, partly from measurement. The gases and the solid's free atoms are in each method, in Gaussians, with rev-vdW-DF2's vibrations. The atoms condense by their elements' measured enthalpies of sublimation (CRC Handbook, 2000), and a compound forms from its elements in rev-vdW-DF2. It has no spin–orbit coupling, whose lowering of a heavy atom would put deposition further downhill. No rate or simulation uses it. Against the tabulated enthalpies of 12 reductions of gaseous halides and oxides by H₂, the mean absolute error was 0.46 eV (20% of the mean size) in ωB97M-V, 0.55 (23%) in ωB97M(2) and 0.35 (15%) in CCSD(T). So ωB97M-V missed our pass mark (0.5 eV and 15%). On the 26 reactions by which the slabs' methods were checked, the mean absolute error was 0.72 eV (21% of the mean size) in ωB97M-V, 0.85 (25%) in ωB97M(2) and 0.32 (9.4%) in CCSD(T). On the 3 that burn ligands, the mean absolute error was 1.68 eV (2.7% of the mean size) in ωB97M-V, 1.68 (2.7%) in ωB97M(2) and 0.32 (2.1%) in CCSD(T) (on the 1 that gave a value). No scored case had Rh or Ir.", "enthalpy_at_25_°C_eV": {"CCSD(T)": 6.34, "ωB97M-V": 5.88, "ωB97M(2)": 5.95}}}, "doses": [{"dose": "Mo(CH2CHCH2)Cp(CO)2", "sum": "Mo(CH2CHCH2)Cp(CO)2(g) + 2 O* → Mo(s) + 2 CO2(g) + 5 H2(g) + 3 C2* + 2 C*", "steps": [{"step": "Mo(CH2CHCH2)Cp(CO)2(g) → Mo(CH2CHCH2)Cp(CO)2*", "rev-vdW-DF2": [-5.69, 0.0, 3.7, 3.7, 3.6], "r²SCAN+rVV10": [-6.36, 0.0, 3.7, 3.7, 3.6], "optB88-vdW": [-5.18, 0.0, 3.7, 3.7, 3.6], "RPBE": [-2.35, 0.0, 3.7, 3.7, 3.6]}, {"step": "Mo(CH2CHCH2)Cp(CO)2* → Mo(CH2CHCH2)Cp(CO)* + CO*", "rev-vdW-DF2": [-0.7, 0.5, 8.3, 9.2, 9.9], "r²SCAN+rVV10": [-0.9, 0.5, 8.2, 9.1, 9.8], "optB88-vdW": [-0.75, 0.46, 8.7, 9.5, 10.1], "RPBE": [-1.03, 0.37, 9.6, 10.3, 10.8], "bonds_at_the_saddle": "Mo–C 3.07 Å", "log10_prefactor": 13.6}, {"step": "Mo(CH2CHCH2)Cp(CO)* → Mo(CH2CHCH2)(CO)* + (Cp)*", "rev-vdW-DF2": [-0.75, 0.2, 10.7, 11.0, 11.3], "r²SCAN+rVV10": [-0.79, 0.2, 10.7, 11.1, 11.3], "optB88-vdW": [-0.85, 0.18, 10.9, 11.2, 11.5], "RPBE": [-1.09, 0.16, 11.1, 11.4, 11.6], "bonds_at_the_saddle": "Mo–C 2.81 Å", "log10_prefactor": 12.8}, {"step": "Mo(CH2CHCH2)(CO)* → Mo(CO)* + CH2CHCH2*", "rev-vdW-DF2": [0.13, 0.57, 6.6, 7.6, 8.4], "r²SCAN+rVV10": [0.14, 0.59, 6.4, 7.5, 8.2], "optB88-vdW": [0.14, 0.64, 5.8, 7.0, 7.8], "RPBE": [0.15, 0.75, 4.7, 6.1, 7.0], "bonds_at_the_saddle": "Mo–C 3.17 Å", "log10_prefactor": 12.6}, {"step": "(Cp)* → cyclo[CCHCHCHCH]* + H*", "rev-vdW-DF2": [-0.28, 0.66, 6.9, 8.0, 8.7], "r²SCAN+rVV10": [-0.35, 0.7, 6.6, 7.7, 8.4], "optB88-vdW": [-0.29, 0.69, 6.7, 7.7, 8.5], "RPBE": [-0.28, 0.68, 6.7, 7.8, 8.6], "bonds_at_the_saddle": "C–H 1.63 Å", "log10_prefactor": 13.8}, {"step": "cyclo[CCHCHCHCH]* → CHCHCHCHC*", "rev-vdW-DF2": [-0.5, 1.06, 3.4, 5.1, 6.3], "r²SCAN+rVV10": [-0.57, 1.11, 2.9, 4.7, 6.0], "optB88-vdW": [-0.32, 1.24, 1.4, 3.5, 4.9], "RPBE": [0.07, 1.59, -2.3, 0.4, 2.3], "bonds_at_the_saddle": "C–C 1.92 Å", "log10_prefactor": 14.4}, {"step": "CHCHCHCHC* → CHCHC* + C2H2*", "rev-vdW-DF2": [-0.55, 0.79, 5.2, 6.6, 7.6], "r²SCAN+rVV10": [-0.65, 0.81, 5.0, 6.4, 7.4], "optB88-vdW": [-0.61, 0.78, 5.3, 6.7, 7.6], "RPBE": [-0.88, 0.73, 5.9, 7.2, 8.1], "bonds_at_the_saddle": "C–C 1.94 Å", "log10_prefactor": 13.6}, {"step": "CH2CHCH2* → CH2CCH2* + H*", "rev-vdW-DF2": [-0.14, 0.88, 5.3, 6.6, 7.5], "r²SCAN+rVV10": [-0.19, 0.92, 4.9, 6.2, 7.2], "optB88-vdW": [0.03, 1.03, 3.7, 5.3, 6.4], "RPBE": [0.24, 1.26, 1.2, 3.2, 4.7], "bonds_at_the_saddle": "C–H 1.67 Å", "log10_prefactor": 14.3}, {"step": "CH2CCH2* → CH2CCH* + H*", "rev-vdW-DF2": [-0.77, 0.35, 10.4, 10.9, 11.2], "r²SCAN+rVV10": [-0.83, 0.33, 10.5, 11.0, 11.3], "optB88-vdW": [-0.81, 0.4, 9.8, 10.4, 10.8], "RPBE": [-0.81, 0.41, 9.7, 10.3, 10.8], "bonds_at_the_saddle": "C–H 1.43 Å", "log10_prefactor": 13.9}, {"step": "CH2CCH* → CHCCH* + H*", "rev-vdW-DF2": [-0.4, 0.58, 8.3, 9.2, 9.8], "r²SCAN+rVV10": [-0.52, 0.57, 8.4, 9.2, 9.8], "optB88-vdW": [-0.39, 0.63, 7.7, 8.7, 9.4], "RPBE": [-0.42, 0.58, 8.3, 9.1, 9.8], "bonds_at_the_saddle": "C–H 1.53 Å", "log10_prefactor": 14.2}, {"step": "CHCCH* → CHC* + CH*", "rev-vdW-DF2": [-0.5, 0.7, 6.3, 7.6, 8.5], "r²SCAN+rVV10": [-0.55, 0.73, 6.1, 7.4, 8.3], "optB88-vdW": [-0.45, 0.75, 5.8, 7.1, 8.1], "RPBE": [-0.39, 0.81, 5.2, 6.6, 7.7], "bonds_at_the_saddle": "C–C 2.02 Å", "log10_prefactor": 13.7}, {"step": "CHCHC* → CHC* + CH*", "rev-vdW-DF2": [-0.34, 0.89, 4.5, 6.1, 7.2], "r²SCAN+rVV10": [-0.42, 0.95, 3.9, 5.5, 6.7], "optB88-vdW": [-0.24, 1.05, 2.9, 4.7, 6.0], "RPBE": [-0.14, 1.14, 2.0, 3.9, 5.4], "bonds_at_the_saddle": "C–C 1.87 Å", "log10_prefactor": 13.9}, {"step": "Mo(CO)* → Mo* + CO*", "rev-vdW-DF2": [0.22, 0.49, 8.0, 9.0, 9.7], "r²SCAN+rVV10": [0.35, 0.66, 6.2, 7.5, 8.4], "optB88-vdW": [0.16, 0.35, 9.5, 10.2, 10.7], "RPBE": [0.07, 0.07, 12.4, 12.6, 12.8], "bonds_at_the_saddle": "Mo–C 2.79 Å", "log10_prefactor": 13.3}, {"step": "C2H2* → CHC* + H*", "rev-vdW-DF2": [-0.31, 0.71, 7.3, 8.4, 9.2], "r²SCAN+rVV10": [-0.37, 0.75, 6.9, 8.1, 8.9], "optB88-vdW": [-0.28, 0.79, 6.4, 7.7, 8.6], "RPBE": [-0.19, 0.89, 5.4, 6.8, 7.9], "bonds_at_the_saddle": "C–H 1.55 Å", "log10_prefactor": 14.6}, {"step": "CHC* → C2* + H*", "times": "3", "rev-vdW-DF2": [-0.21, 0.73, 6.6, 7.7, 8.6], "r²SCAN+rVV10": [-0.31, 0.73, 6.5, 7.7, 8.5], "optB88-vdW": [-0.24, 0.76, 6.2, 7.4, 8.3], "RPBE": [-0.24, 0.77, 6.1, 7.3, 8.2], "bonds_at_the_saddle": "C–H 1.43 Å", "log10_prefactor": 14.1}, {"step": "CO* + O* → CO2*", "times": "2", "rev-vdW-DF2": [1.21, 1.62, -5.1, -2.0, 0.1], "r²SCAN+rVV10": [1.28, 1.73, -6.2, -3.0, -0.7], "optB88-vdW": [1.2, 1.6, -4.9, -1.9, 0.2], "RPBE": [1.24, 1.69, -5.8, -2.6, -0.4], "bonds_at_the_saddle": "C–O 1.65 Å", "log10_prefactor": 12.2}, {"step": "CO2* → CO2(g)", "times": "2", "rev-vdW-DF2": [2.07, 2.07, -5.6, -1.8, 0.9], "r²SCAN+rVV10": [2.34, 2.34, -8.4, -4.1, -1.1], "optB88-vdW": [2.05, 2.05, -5.3, -1.5, 1.1], "RPBE": [1.08, 1.08, 5.0, 7.0, 8.3], "log10_prefactor": 16.5}, {"step": "CH* → C* + H*", "times": "2", "rev-vdW-DF2": [-0.18, 0.76, 6.0, 7.2, 8.1], "r²SCAN+rVV10": [-0.26, 0.78, 5.8, 7.1, 8.0], "optB88-vdW": [-0.19, 0.8, 5.6, 6.9, 7.9], "RPBE": [-0.2, 0.76, 6.0, 7.2, 8.1], "bonds_at_the_saddle": "C–H 1.55 Å", "log10_prefactor": 13.9}, {"step": "2 H* → H2*", "times": "5", "rev-vdW-DF2": [1.09, 1.13, 1.6, 3.8, 5.3], "r²SCAN+rVV10": [1.22, 1.23, 0.1, 2.6, 4.3], "optB88-vdW": [1.1, 1.15, 1.4, 3.6, 5.1], "RPBE": [1.1, 1.13, 1.5, 3.7, 5.2], "bonds_at_the_saddle": "H–H 1.11 Å", "log10_prefactor": 13.7}, {"step": "H2* → H2(g)", "times": "5", "rev-vdW-DF2": [0.44, 0.44, 10.3, 11.0, 11.5], "r²SCAN+rVV10": [0.57, 0.57, 8.9, 9.9, 10.5], "optB88-vdW": [0.41, 0.41, 10.6, 11.3, 11.8], "RPBE": [0.27, 0.27, 12.1, 12.5, 12.8], "log10_prefactor": 14.9}, {"step": "Mo* → Mo(s)", "reaction_energy_eV": {"rev-vdW-DF2": -0.52, "r²SCAN+rVV10": -0.58, "optB88-vdW": -0.5, "RPBE": -0.5}}]}, {"dose": "H2O", "sum": "18 H2O(g) + 3 C2* + 2 C* → 8 CO2(g) + 18 H2(g) + 2 O*", "steps": [{"step": "H2O(g) → H2O*", "times": "18", "rev-vdW-DF2": [-0.85, 0.0, 5.3, 5.2, 5.2], "r²SCAN+rVV10": [-0.98, 0.0, 5.3, 5.2, 5.2], "optB88-vdW": [-0.85, 0.0, 5.3, 5.2, 5.2], "RPBE": [-0.47, 0.0, 5.3, 5.2, 5.2]}, {"step": "CCO* → CO* + C*", "times": "3", "rev-vdW-DF2": [0.04, 0.85, 4.3, 5.8, 6.9], "r²SCAN+rVV10": [0.06, 0.98, 2.9, 4.7, 6.0], "optB88-vdW": [0.04, 0.85, 4.3, 5.8, 6.9], "RPBE": [0.0, 0.85, 4.3, 5.9, 6.9], "bonds_at_the_saddle": "C–C 1.98 Å", "log10_prefactor": 13.3}, {"step": "CO2* → CO2(g)", "times": "8", "values": "as above"}, {"step": "C2* + O* → CCO*", "times": "3", "rev-vdW-DF2": [1.62, 1.89, -7.2, -3.7, -1.3], "r²SCAN+rVV10": [1.78, 2.08, -9.2, -5.4, -2.7], "optB88-vdW": [1.64, 1.9, -7.4, -3.8, -1.4], "RPBE": [1.56, 1.85, -6.9, -3.4, -1.0], "bonds_at_the_saddle": "C–O 1.71 Å", "log10_prefactor": 12.9}, {"step": "H2* → H2(g)", "times": "18", "values": "as above"}, {"step": "H2O* + O* → 2 OH*", "times": "18", "note": "Its lowest proposed path had no saddle. Any further barrier is the height of a pose on that path over the lowest one.", "rev-vdW-DF2": [-0.94, 0.0, 12.7, 12.5, 12.3], "r²SCAN+rVV10": [-1.05, 0.0, 12.7, 12.5, 12.3], "optB88-vdW": [-0.99, 0.0, 12.7, 12.5, 12.3], "RPBE": [-1.0, 0.22, 9.8, 10.1, 10.3], "log10_prefactor": 12.5}, {"step": "OH* → H* + O*", "times": "36", "rev-vdW-DF2": [-0.78, 0.82, 5.7, 7.0, 7.9], "r²SCAN+rVV10": [-0.85, 0.89, 4.9, 6.3, 7.3], "optB88-vdW": [-0.78, 0.89, 5.0, 6.4, 7.3], "RPBE": [-0.66, 1.02, 3.6, 5.2, 6.3], "bonds_at_the_saddle": "O–H 1.29 Å", "log10_prefactor": 14.1}, {"step": "C* + O* → CO*", "times": "5", "rev-vdW-DF2": [1.35, 1.9, -6.9, -3.4, -0.9], "r²SCAN+rVV10": [1.5, 2.06, -8.6, -4.8, -2.1], "optB88-vdW": [1.36, 1.9, -6.9, -3.4, -0.9], "RPBE": [1.21, 1.83, -6.2, -2.8, -0.4], "bonds_at_the_saddle": "C–O 1.81 Å", "log10_prefactor": 13.3}, {"step": "CO* + O* → CO2*", "times": "8", "values": "as above"}, {"step": "2 H* → H2*", "times": "18", "values": "as above"}]}]}, "competing_reactions": {"fastest_steps_of_each_reactant_and_ligand": {"Mo(CH2CHCH2)Cp(CO)2*": [{"step": "Mo(CH2CHCH2)Cp(CO)2* → Mo(CH2CHCH2)Cp(CO)* + CO*", "values": "as above"}, {"step": "Mo(CH2CHCH2)Cp(CO)2* → Mo(CH2CHCH2)(CO)2* + (Cp)*", "rev-vdW-DF2": [-1.44, 0.53, 8.3, 9.2, 9.8], "r²SCAN+rVV10": [-1.68, 0.59, 7.6, 8.6, 9.3], "optB88-vdW": [-1.57, 0.51, 8.4, 9.3, 9.9], "RPBE": [-2.06, 0.44, 9.2, 9.9, 10.5], "bonds_at_the_saddle": "Mo–C 3.49 Å", "log10_prefactor": 13.8}, {"step": "Mo(CH2CHCH2)Cp(CO)2* → MoCp(CO)2* + CH2CHCH2*", "note": "Its top is the highest of several saddles.", "rev-vdW-DF2": [-1.09, 0.64, 6.8, 7.9, 8.7], "r²SCAN+rVV10": [-1.23, 0.64, 6.7, 7.8, 8.6], "optB88-vdW": [-1.26, 0.6, 7.2, 8.2, 8.9], "RPBE": [-1.69, 0.71, 6.0, 7.3, 8.1], "bonds_at_the_saddle": "Mo–C 2.42 Å", "log10_prefactor": 13.5}, {"step": "Mo(CH2CHCH2)Cp(CO)2* → Mo(CH2CHCH2)Cp(CO)2(g)", "rev-vdW-DF2": [5.69, 5.69, -42.1, -31.1, -23.4], "r²SCAN+rVV10": [6.36, 6.36, -49.2, -37.0, -28.5], "optB88-vdW": [5.18, 5.18, -36.7, -26.6, -19.6], "RPBE": [2.35, 2.35, -6.6, -1.8, 1.5], "log10_prefactor": 18.9}], "H2O*": [{"step": "H2O* + O* → 2 OH*", "values": "as above"}, {"step": "H2O* → OH* + H*", "rev-vdW-DF2": [-1.72, 0.36, 10.4, 10.7, 11.0], "r²SCAN+rVV10": [-1.91, 0.39, 10.0, 10.4, 10.7], "optB88-vdW": [-1.76, 0.38, 10.2, 10.5, 10.8], "RPBE": [-1.67, 0.54, 8.5, 9.2, 9.7], "bonds_at_the_saddle": "O–H 1.29 Å", "log10_prefactor": 13.9}, {"step": "H2O* → H2O(g)", "rev-vdW-DF2": [0.85, 0.85, 6.8, 8.2, 9.1], "r²SCAN+rVV10": [0.98, 0.98, 5.4, 7.1, 8.2], "optB88-vdW": [0.85, 0.85, 6.8, 8.2, 9.2], "RPBE": [0.47, 0.47, 10.8, 11.5, 12.0], "log10_prefactor": 15.7}], "CH2CHCH2*": [{"step": "CH2CHCH2* → CH2CCH2* + H*", "values": "as above"}], "(Cp)*": [{"step": "(Cp)* → cyclo[CCHCHCHCH]* + H*", "values": "as above"}], "CO*": [{"step": "CO* → C* + O*", "rev-vdW-DF2": [-1.35, 0.55, 7.0, 7.9, 8.6], "r²SCAN+rVV10": [-1.5, 0.56, 6.8, 7.8, 8.5], "optB88-vdW": [-1.36, 0.54, 7.1, 8.0, 8.7], "RPBE": [-1.21, 0.62, 6.2, 7.3, 8.1], "bonds_at_the_saddle": "C–O 1.81 Å", "log10_prefactor": 12.8}, {"step": "CO* → CO(g)", "rev-vdW-DF2": [2.23, 2.23, -7.3, -3.2, -0.4], "r²SCAN+rVV10": [2.42, 2.42, -9.3, -4.9, -1.8], "optB88-vdW": [2.12, 2.12, -6.1, -2.3, 0.4], "RPBE": [1.59, 1.59, -0.5, 2.4, 4.4], "log10_prefactor": 16.4}]}, "the_precursor_alone": {"about": "One dose and purge of the precursor on the clean face at 400 °C, in rev-vdW-DF2's simulation.", "gases_given_off_less_taken_up_per_nm2": {"H2(g)": 5.9, "CO(g)": 2.3, "Mo(CH2CHCH2)Cp(CO)2(g)": -1.4, "CH2CCH2(g)": 0.49}, "left_on_each_nm2": {"C*": 4.4, "C2*": 2.9, "O*": 0.51}, "one_of_its_routes": "Mo(CH2CHCH2)Cp(CO)2(g) → Mo(s) + CH2CCH2(g) + 2 CO(g) + 3 H2(g) + 2 C2* + C*", "steps": [{"step": "Mo(CH2CHCH2)Cp(CO)2(g) → Mo(CH2CHCH2)Cp(CO)2*", "values": "as above"}, {"step": "Mo(CH2CHCH2)Cp(CO)2* → Mo(CH2CHCH2)(CO)2* + (Cp)*", "values": "as above"}, {"step": "Mo(CH2CHCH2)(CO)2* → Mo(CH2CHCH2)(CO)* + CO*", "rev-vdW-DF2": [-0.01, 0.52, 7.4, 8.3, 8.9], "r²SCAN+rVV10": [0.0, 0.53, 7.2, 8.2, 8.8], "optB88-vdW": [-0.02, 0.57, 6.8, 7.8, 8.5], "RPBE": [-0.06, 0.6, 6.5, 7.5, 8.3], "bonds_at_the_saddle": "Mo–C 3.05 Å", "log10_prefactor": 12.8}, {"step": "Mo(CH2CHCH2)(CO)* → Mo(CO)* + CH2CHCH2*", "values": "as above"}, {"step": "(Cp)* → cyclo[CCHCHCHCH]* + H*", "values": "as above"}, {"step": "cyclo[CCHCHCHCH]* → CHCHCHCHC*", "values": "as above"}, {"step": "CHCHCHCHC* → CHCHC* + C2H2*", "values": "as above"}, {"step": "CH2CHCH2* → CH2CCH2* + H*", "values": "as above"}, {"step": "CH2CCH2* → CH2CCH2(g)", "rev-vdW-DF2": [3.04, 3.04, -15.0, -9.3, -5.3], "r²SCAN+rVV10": [3.38, 3.38, -18.5, -12.2, -7.8], "optB88-vdW": [2.8, 2.8, -12.4, -7.1, -3.5], "RPBE": [1.86, 1.86, -2.4, 1.1, 3.6], "log10_prefactor": 17.5}, {"step": "CHCHC* → CHC* + CH*", "values": "as above"}, {"step": "Mo(CO)* → Mo* + CO*", "values": "as above"}, {"step": "C2H2* → CHC* + H*", "values": "as above"}, {"step": "CHC* → C2* + H*", "times": "2", "values": "as above"}, {"step": "CO* → CO(g)", "times": "2", "values": "as above"}, {"step": "CH* → C* + H*", "values": "as above"}, {"step": "2 H* → H2*", "times": "3", "values": "as above"}, {"step": "H2* → H2(g)", "times": "3", "values": "as above"}, {"step": "Mo* → Mo(s)", "values": "as above"}]}, "by_thermodynamics": {"about": "Each reactant's most favourable overall reaction by itself or with the film, whatever its rate, among the calculated solids and this network's gases, by rev-vdW-DF2's free energy at 300 °C.", "Mo(CH2CHCH2)Cp(CO)2": {"reaction": "20 Mo(s) + Mo(CH2CHCH2)Cp(CO)2(g) → 10 Mo2C(s) + MoO2(s) + 5 H2(g)", "electronic energy, and free energy at 200, 300 and 400 °C with each gas at 1 bar, in eV": {"rev-vdW-DF2": [-9.21, -12.23, -12.58, -12.96], "r²SCAN+rVV10": [-8.45, -11.48, -11.83, -12.21], "optB88-vdW": [-8.87, -11.89, -12.24, -12.62], "RPBE": [-5.31, -8.34, -8.69, -9.06]}, "agreement": "The functionals agree on the sign at 300 °C, where they differ by up to 3.89 eV, or 34% of its mean size."}, "H2O": {"reaction": "1/2 Mo(s) + H2O(g) → 1/2 MoO2(s) + H2(g)", "electronic energy, and free energy at 200, 300 and 400 °C with each gas at 1 bar, in eV": {"rev-vdW-DF2": [-0.71, -0.67, -0.63, -0.59], "r²SCAN+rVV10": [-0.76, -0.72, -0.67, -0.63], "optB88-vdW": [-0.9, -0.86, -0.81, -0.77], "RPBE": [-0.23, -0.19, -0.15, -0.11]}, "agreement": "The functionals agree on the sign at 300 °C, where they differ by up to 0.66 eV, or 117% of its mean size."}}, "decomposition_in_the_gas": {"method": "Single points in Gaussian bases in our DFT code, on PBE0-D3(BJ) structures, for the single steps that a search with the learned potential OrbMol-v2 found likeliest. Saddles have transition-state theory's rates, and bonds that break without one a ceiling, from rejoining at every collision. The rates are for 10 Pa of the vapour in 100 Pa of N2, and are forward ones alone, so less is lost where the products rejoin. Surfaces, chains and routes of several steps aren't counted, and can be far faster. Against 5 measured rates of silanes' and aluminium alkyls' eliminations at high pressure, the rates were off by a mean factor of 18.1 in ωB97M-V, 19.8 in PBE0-D3(BJ) and 86.0 in r²SCAN-D4. As free-energy barriers, in ωB97M-V, 8 differences between them of over 0.2 eV (0.68 on average) were 29% off, and 100% had the right sign. So ωB97M-V missed our pass mark (tenfold, with differences under 50% off and 85% right in sign). No transition metal's rate was checked, nor the slowing at low pressure. These rates aren't in the simulation.", "Mo(CH2CHCH2)Cp(CO)2": {"fastest_at_400_°C": "Mo(CH2CHCH2)Cp(CO)2 → Mo(CH2CHCH2)Cp(CO) + CO", "log10 of a ceiling on the calculated channels' forward rate per second at 200, 300 and 400 °C": {"ωB97M-V": [-2.1, 1.5, 4.0], "PBE0-D3(BJ)": [-6.0, -1.7, 1.3], "r²SCAN-D4": [-6.8, -2.4, 0.7], "ωB97M(2)": [-4.1, -0.2, 2.6], "CCSD(T)": [-3.4, 0.4, 3.1]}}, "H2O": {"fastest_at_400_°C": "H2O → OH + H", "log10 of a ceiling on the calculated channels' forward rate per second at 200, 300 and 400 °C": {"ωB97M-V": [-45.4, -36.0, -29.4], "PBE0-D3(BJ)": [-44.1, -35.0, -28.5], "r²SCAN-D4": [-44.1, -34.9, -28.5], "ωB97M(2)": [-45.7, -36.3, -29.6], "CCSD(T)": [-45.7, -36.3, -29.6]}}}}, "simulated_growth": {"about": "Simulated every 25 °C. Growth is the metal's atoms a nm² in the last cycle, and counts from 0.15. It's unlimited, as in chemical vapour deposition, if it's over 30 or if a dose of the precursor by itself still deposits over a quarter as much after 200 to 1,900 s of it, on the shared steps, which lack any traps or routes that this cycle's add. That deposit may then still be changing, by tenfold or more. What one reactant deposits otherwise is named at about that share, and etching is a net loss of the metal. Such rates assume an endless supply of gas. Self-limited growth needn't be saturated, since the cycle may clear the residues that stop a reactant by itself. A window is where growth is self-limited, the metal's share of the deposit is within 9 at.% of the film's, the precursor doesn't go on depositing with its residues, and no foreign solid is named. One is named only if it's favoured at the end of every dose (in unlimited growth, of the precursor's), among the elements and the incomplete set of compounds, nearly all binary, that were calculated. The face also has to hold over one atom a nm² of each of its foreign elements, even if only in whole ligands, so a solid may be favoured within a window too. Of several, the one that gains most for each of its atoms is named, though another may be more stable. All four functionals put every checked deposition from a halide, a carbonyl or RuO4 too far uphill, by about half of its enthalpy's mean size, so a lack of growth, or etching, may be false even where they agree.", "doubt": "In the model all sites are alike, and each fragment and top has the best place that was found, so on this face every site can act as the step's edge, and the terraces have no paths of their own. As the precursor lands, a ligand already lets go of much of its hold on the metal, so its binding includes that, and its first barriers aren't those of the whole molecule. Whether a search finds such a form is partly chance, and can make similar precursors' binding differ by over 2 eV. The precursor's carbon has no sink in the model's main runs, so any that stays shuts the face, and limits the growth by assumption. A lack of deposition by the precursor alone, or a window's upper end, is therefore no sign that it's stable. In the other limit, if its carbon can also become graphite with no barrier, which may be too easy, the precursor alone first goes on depositing at 150 °C in rev-vdW-DF2. Only bare C atoms and chains become graphite, so any other fragments can jam the face, and delay that by over 100 K. Near or below the simulated amounts of C* and O*, DFT's layers rebuild the face or react, so their saturation is unsure, and a real face may go on reacting. Whether rev-vdW-DF2 has a window rests on which adsorbates are assumed to crowd each other.", "rev-vdW-DF2": {"outcomes": {"50 to 175 °C": "no growth of Mo, with solid C favoured", "200 °C": "self-limited growth, with solid C favoured", "225 °C": "self-limited growth, with solid MoC favoured", "250 to 300 °C": "self-limited growth, with solid Mo2C favoured", "325 to 650 °C": "self-limited growth"}, "°C": [100, 150, 200, 250, 300, 350, 400], "Mo in a cycle": [0, 0.014, 0.16, 0.79, 1.4, 1.9, 2.1], "Mo from the precursor alone, with no sink for its carbon": [0, 0, 0, 0, 0, 0, 0], "Mo from the precursor alone, if its residues can form solids, and its carbon graphite, with no barrier": [0, 0.82, 0.11, 0.025, 0.89], "C left in broken ligands by its first dose": [6.2, 15, 14, 13, 11, 10, 10], "at_175_°C_where_the_cycles_give_no_growth": {"left_on_each_nm2": {"O*": 16, "C*": 9.5, "H*": 2.5, "CHCHCHCHC*": 0.089}, "most_limiting_step": "C* + O* → CO*, in the dose and purge of H2O. Its barrier on the bare face is 1.90 eV. Made ten times faster both ways, it raises the growth a few cycles later from 0.056 to 0.14, the most of 19 tried that pile up no residue. Over the last 20 of 200 more cycles the mean growth is 0.14 with that haste, and 0.056 without."}}, "r²SCAN+rVV10": {"outcomes": {"50 to 200 °C": "no growth of Mo, with solid C favoured", "225 °C": "self-limited growth, with solid C favoured", "250 to 325 °C": "self-limited growth, with solid MoO2 favoured", "350 to 650 °C": "self-limited growth"}, "°C": [100, 150, 200, 250, 300, 350, 400], "Mo in a cycle": [0, 0, 0.056, 0.35, 1.4, 2.4, 2.5], "Mo from the precursor alone, with no sink for its carbon": [0.017, 0, 0, 0, 0, 0, 0], "Mo from the precursor alone, if its residues can form solids, and its carbon graphite, with no barrier": [0.0068, 1.8, 1.7, 0.14, 0.12], "C left in broken ligands by its first dose": [12, 14, 14, 12, 11, 11], "at_200_°C_where_the_cycles_give_no_growth": {"left_on_each_nm2": {"O*": 17, "C*": 9.4, "H*": 8.1, "CHCHCHCHC*": 0.13}, "most_limiting_step": "C* + O* → CO*, in the dose and purge of H2O. Its barrier on the bare face is 2.06 eV. Made ten times faster both ways, it raises the growth a few cycles later from 0.056 to 0.15, the most of 25 tried that pile up no residue. Over the last 20 of 200 more cycles the mean growth is 0.15 with that haste, and 0.056 without."}}, "optB88-vdW": {"outcomes": {"50 to 175 °C": "no growth of Mo, with solid C favoured", "200 °C": "self-limited growth, with solid C favoured", "225 to 250 °C": "self-limited growth, with solid MoO2 favoured", "275 to 300 °C": "self-limited growth, with solid Mo2C favoured", "325 to 650 °C": "self-limited growth"}, "°C": [100, 150, 200, 250, 300, 350, 400], "Mo in a cycle": [0, 0.018, 0.2, 1.3, 2.0, 2.1, 2.3], "Mo from the precursor alone, with no sink for its carbon": [0.0083, 0, 0, 0, 0, 0, 0], "Mo from the precursor alone, if its residues can form solids, and its carbon graphite, with no barrier": [0.01, 0.49, 0.028, 0.024, 0.79], "C left in broken ligands by its first dose": [15, 15, 12, 11, 10, 9.9], "at_175_°C_where_the_cycles_give_no_growth": {"left_on_each_nm2": {"O*": 17, "C*": 9.4, "H*": 1.4}, "most_limiting_step": "C* + O* → CO*, in the dose and purge of H2O. Its barrier on the bare face is 1.90 eV. Made ten times faster both ways, it raises the growth a few cycles later from 0.064 to 0.19, the most of 22 tried that pile up no residue. Over the last 20 of 200 more cycles the mean growth is 0.19 with that haste, and 0.064 without."}}, "RPBE": {"°C": [100, 150, 200, 250, 300, 350, 400], "Mo in a cycle": [0, 0, 0, 0.014, 0.16, 0.63, 1.8], "Mo from the precursor alone, with no sink for its carbon": [0, 0, 0, 0, 0.012, 0, 0], "Mo from the precursor alone, if its residues can form solids, and its carbon graphite, with no barrier": [0, 0, 0, 18, 15], "C left in broken ligands by its first dose": [7.1, 9.0, 8.7], "at_275_°C_where_the_cycles_give_no_growth": {"left_on_each_nm2": {"O*": 11, "C*": 7.6, "C2*": 0.76}, "most_limiting_step": "H2O* + O* → 2 OH*, in the dose and purge of H2O. Its barrier on the bare face is 0.22 eV. Made ten times faster both ways, it raises the growth a few cycles later from 0.063 to 0.15, the most of 19 tried that pile up no residue. Over the last 20 of 200 more cycles the mean growth is 0.15 with that haste, and 0.063 without."}}, "rev-vdW-DF2, if every adsorbate crowds every other": {"50 to 175 °C": "no growth of Mo, with solid C favoured", "200 to 650 °C": "no growth of Mo, with solid MoO2 favoured"}}, "one_simulated_cycle": {"about": "Cycle 4 of rev-vdW-DF2's simulation at 375 °C, on each nm². Only the largest amounts are given.", "doses": [{"dose": "Mo(CH2CHCH2)Cp(CO)2", "gases_given_off_less_taken_up": {"H2(g)": 8.8, "CO(g)": 5.1, "CO2(g)": 2.0, "Mo(CH2CHCH2)Cp(CO)2(g)": -2.0, "CH2CCH2(g)": 0.62, "CH3CHCH2(g)": 0.012}, "left_after_its_purge": {"O*": 12, "C*": 3.8, "C2*": 3.6}}, {"dose": "H2O", "gases_given_off_less_taken_up": {"H2(g)": 26, "H2O(g)": -26, "CO2(g)": 9.5, "CO(g)": 1.6}, "left_after_its_purge": {"O*": 17}}]}, "simulated_window_up_to_400_°C": {"rev-vdW-DF2": "325 to 400 °C", "r²SCAN+rVV10": "350 to 400 °C", "optB88-vdW": "325 to 400 °C", "RPBE": "375 to 400 °C", "agreement": "All have one, and share 375 to 400 °C.", "rev-vdW-DF2, if every adsorbate crowds every other": "none", "what the precursor's own deposition leaves of each window if its carbon can also become graphite with no barrier": {"rev-vdW-DF2": "325 to 375 °C", "r²SCAN+rVV10": "350 to 400 °C", "optB88-vdW": "325 to 375 °C", "RPBE": "none"}, "caveat": "Within rev-vdW-DF2's window, a long dose of the precursor by itself favours solid C. It might go on decomposing on that solid, which the model can't show, so a real window may end far lower.", "solids_within_a_cycle": "At 375 °C rev-vdW-DF2 favours solid C after Mo(CH2CHCH2)Cp(CO)2, by 0.56 eV an atom; and MoO2 after H2O, by 0.38 eV an atom. The model keeps such atoms on top, for another dose to remove, so a real film may be less pure, or that solid.", "self-limited growth, without the window's other conditions": {"rev-vdW-DF2": "200 to 400 °C", "r²SCAN+rVV10": "225 to 400 °C", "optB88-vdW": "200 to 400 °C", "RPBE": "300 to 400 °C"}}}